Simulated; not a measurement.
{"material": "LiPd", "structure_type": "space group P-6m2", "space_group": "P-6m2 (187)", "method": "Plane-wave PAW DFT, on a perfect, fully ordered crystal. r²SCAN, PBEsol and RPBE each relaxed it at 0 K within its space group, and searched its primitive cell for a lower electronic or magnetic state. Each keeps its own lattice. The main method is r²SCAN, whose lattice and moments any further method takes, with no such search. Spin–orbit coupling is left out unless it's named. The linearised Boltzmann equation was solved with harmonic phonons and their couplings from density-functional perturbation theory. It leaves out thermal expansion, anharmonicity, defects, and scattering by other electrons or by spins. A mean resistivity is that of the mean conductivity. A mean free path is the Fermi surface's ρλ over the resistivity, unless it's weighted by the current.", "lab_check": "This method missed its lab check. At room temperature the main method differed from the measured phonon-limited resistivities of 10 compounds by a factor of 1.6 on average (7 too low). Studies of one compound can differ by 70%. It differed from 16 less certain values, most of which include defects' resistance, by a factor of 1.9 on average (15 too low).", "conventional_cell_by_method": {"r²SCAN": {"a_A": 2.7716, "c_A": 4.1253}, "PBEsol": {"a_A": 2.7418, "c_A": 4.1452}, "RPBE": {"a_A": 2.8313, "c_A": 4.2143}}, "primitive_cell_in_r²SCAN": {"vectors_A": [[2.7716, 0.0, 0.0], [-1.3858, 2.4003, 0.0], [0.0, 0.0, 4.1253]], "fractional_sites": [["Li", 0.0, 0.0, 0.0], ["Pd", 0.3333, 0.6667, 0.5]]}, "by_method": {"r²SCAN": {"resistivity_uohm_cm": {"295 K": {"along a": 2.28, "along c": 9.45, "mean": 3.05}, "373 K": {"along a": 2.95, "along c": 12.3, "mean": 3.95}, "673 K": {"along a": 5.43, "along c": 22.8, "mean": 7.28}}, "at_295_K": {"mean_free_path_nm": {"along a": 39.2, "along c": 36.5}, "current_weighted_mean_free_path_nm": {"along a": 41.3, "along c": 40.5}}, "on_the_0_K_Fermi_surface": {"electron_phonon_coupling": 0.113, "transport_coupling": {"along a": 0.099, "along c": 0.105}, "log_mean_phonon_meV": 16.4, "squared_plasma_energy_eV2": {"along a": 52.5, "along c": 12.1}}}, "PBEsol": {"resistivity_uohm_cm": {"295 K": {"along a": 2.71, "along c": 9.39, "mean": 3.56}, "373 K": {"along a": 3.42, "along c": 12.1, "mean": 4.49}, "673 K": {"along a": 5.87, "along c": 22.3, "mean": 7.79}}, "at_295_K": {"mean_free_path_nm": {"along a": 28.3, "along c": 33.9}, "current_weighted_mean_free_path_nm": {"along a": 29.7, "along c": 36.6}}, "on_the_0_K_Fermi_surface": {"electron_phonon_coupling": 0.143, "transport_coupling": {"along a": 0.15, "along c": 0.11}, "log_mean_phonon_meV": 16.7, "squared_plasma_energy_eV2": {"along a": 54.3, "along c": 12.1}}}, "RPBE": {"resistivity_uohm_cm": {"295 K": {"along a": 2.56, "along c": 9.19, "mean": 3.37}, "373 K": {"along a": 3.31, "along c": 11.9, "mean": 4.36}, "673 K": {"along a": 6.04, "along c": 22.1, "mean": 7.97}}, "at_295_K": {"mean_free_path_nm": {"along a": 36.5, "along c": 37.4}, "current_weighted_mean_free_path_nm": {"along a": 38.6, "along c": 41.2}}, "on_the_0_K_Fermi_surface": {"electron_phonon_coupling": 0.108, "transport_coupling": {"along a": 0.0958, "along c": 0.0947}, "log_mean_phonon_meV": 15.3, "squared_plasma_energy_eV2": {"along a": 45.3, "along c": 11.3}}}, "r²SCAN with spin–orbit coupling": {"resistivity_uohm_cm": {"295 K": {"along a": 2.31, "along c": 9.64, "mean": 3.09}, "373 K": {"along a": 2.99, "along c": 12.5, "mean": 4.01}, "673 K": {"along a": 5.51, "along c": 23.3, "mean": 7.39}}, "at_295_K": {"mean_free_path_nm": {"along a": 38.9, "along c": 36.1}, "current_weighted_mean_free_path_nm": {"along a": 40.9, "along c": 40.1}}, "on_the_0_K_Fermi_surface": {"electron_phonon_coupling": 0.113, "transport_coupling": {"along a": 0.099, "along c": 0.105}, "log_mean_phonon_meV": 16.5, "squared_plasma_energy_eV2": {"along a": 51.7, "along c": 11.9}}}}, "mean_resistivity_at_295_K": {"range_across_methods_as_percent_of_their_mean": 15.0, "over_copper's_in_the_same_functional": {"r²SCAN": 1.84, "PBEsol": 2.19, "RPBE": 1.81, "r²SCAN with spin–orbit coupling": 1.86}}, "convergence_in_r²SCAN_at_295_K": {"meshes": {"electrons": [24, 24, 16], "phonons": [6, 6, 4], "scattering": [24, 24, 16]}, "compared_with": {"electrons": [36, 36, 24], "phonons": [9, 9, 6], "scattering": [34, 34, 24]}, "largest_change_of_the_resistivity_along_an_axis_percent": -0.2}, "run_times": ["r²SCAN relaxation of the crystal, with a search for lower electronic states, in the DFT code (2 atoms): 35 s on 32 vCPUs (Intel Xeon).", "PBEsol relaxation of the crystal, with a search for lower electronic states, in the DFT code (2 atoms): 26 s on 32 vCPUs (Intel Xeon).", "RPBE relaxation of the crystal, with a search for lower electronic states, in the DFT code (2 atoms): 16 s on 32 vCPUs (AMD EPYC).", "r²SCAN phonons and phonon-limited resistivity, in the DFT code, 2 runs (2 atoms): 288 to 413 s each on 32 vCPUs (AMD EPYC 9755, Intel Xeon).", "PBEsol phonons and phonon-limited resistivity, in the DFT code (2 atoms): 243 s on 32 vCPUs (Intel Xeon).", "RPBE phonons and phonon-limited resistivity, in the DFT code, 2 runs (2 atoms): 115 to 122 s each on 32 vCPUs (AMD EPYC).", "r²SCAN with spin–orbit coupling phonons and phonon-limited resistivity, in the DFT code, 2 runs (2 atoms): 585 to 1,617 s each on 32 vCPUs (AMD EPYC, AMD EPYC 9755).", "PBEsol phonons and phonon-limited resistivity, in the DFT code (2 atoms): 32 s on one H100.", "r²SCAN phonons and phonon-limited resistivity, in the DFT code (2 atoms): 132 s on one H100."]}